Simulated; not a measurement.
{"formula": "SnSe5", "space_group": "C2/m", "property": "Seebeck coefficient against doping and temperature", "of": {"carriers": "electrons"}, "method": {"name": "Boltzmann equation at a constant relaxation time, on HSE06's bands with spin–orbit coupling, as our own script fitted them to its levels and r²SCAN's", "program": "The DFT code and BoltzTraP2 26.3.1", "known_error": "In our tests on 16 doped crystals with gaps under 1 eV in r²SCAN, it missed 66 measured coefficients by 20 μV/K in the median, and nine in ten by under 70."}, "notes": ["BoltzTraP2 interpolated the bands from 694 k-points that symmetry leaves distinct, and misses further points near the edges by about 3 meV.", "Each mass is that of one parabolic band with as many electrons and the same conductivity or Seebeck coefficient. Those are of the electrons alone, and count the undoped crystal's own among them.", "The values without an axis are for grains of all orientations side by side. In so low a symmetry the axes are the conductivity's principal ones, which are found anew at each doping and temperature.", "While one sign of carrier conducts, the coefficient depends on how the relaxation time changes with energy, and not on its length. The second set of values has scattering in proportion to the density of states, which in doped crystals missed measurements by more, nearly always falling short, and sometimes had the wrong sign.", "Doping only moves the Fermi level in the static crystal's bands, which is crude at 10²¹ per cm³. Phonon drag and polarons are left out, and whether the crystal can be so doped or so heated isn't calculated."], "caution": "Some of these results are doubtful; see the notes after them.", "values": {"net_doping_per_cm3": [1e+18, 1e+19, 1e+20, 1e+21], "seebeck_coefficient_microvolt_per_K": {"300 K": [-406, -216, -87, -26], "600 K": [-518, -326, -163, -53], "900 K": [-366, -392, -217, -78]}, "seebeck_coefficient_with_scattering_by_density_of_states_microvolt_per_K": {"300 K": [-353, -167, -30, -12], "600 K": [-442, -248, -84, -20], "900 K": [-424, -306, -132, -28]}, "seebeck_coefficient_by_axis_microvolt_per_K": {"best conducting": {"300 K": [-407, -216, -84, -25], "600 K": [-516, -323, -159, -50], "900 K": [-473, -390, -213, -75]}, "second": {"300 K": [-411, -221, -101, -29], "600 K": [-537, -346, -184, -59], "900 K": [-288, -412, -238, -85]}, "third": {"300 K": [-401, -210, -73, -21], "600 K": [-498, -304, -135, -41], "900 K": [-277, -357, -183, -63]}}, "conductivity_over_relaxation_time_1e18_per_ohm_m_s": {"300 K": [0.092, 0.91, 8.6, 75], "600 K": [0.088, 0.87, 8.5, 73], "900 K": [0.16, 0.85, 8.2, 70]}, "conductivity_over_relaxation_time_by_axis_1e18_per_ohm_m_s": {"best conducting": {"300 K": [0.13, 1.3, 13, 100], "600 K": [0.13, 1.3, 12, 99], "900 K": [0.2, 1.2, 12, 95]}, "second": {"300 K": [0.076, 0.76, 7.8, 96], "600 K": [0.079, 0.8, 8.4, 94], "900 K": [0.17, 0.86, 8.8, 90]}, "third": {"300 K": [0.064, 0.63, 5.3, 25], "600 K": [0.056, 0.55, 4.8, 25], "900 K": [0.093, 0.47, 4.2, 24]}}, "undoped_seebeck_coefficient_microvolt_per_K": {"600 K": -211, "900 K": -190}, "undoped_seebeck_coefficient_with_scattering_by_density_of_states_microvolt_per_K": {"600 K": -575, "900 K": -406}, "undoped_seebeck_coefficient_by_axis_microvolt_per_K": {"best conducting": {"600 K": 45, "900 K": -52}, "second": {"600 K": -526, "900 K": -403}, "third": {"600 K": -127, "900 K": -68}}, "undoped_conductivity_over_relaxation_time_1e18_per_ohm_m_s": {"600 K": 0.0051, "900 K": 0.12}, "undoped_conductivity_over_relaxation_time_by_axis_1e18_per_ohm_m_s": {"best conducting": {"600 K": 0.006, "900 K": 0.14}, "second": {"600 K": 0.0058, "900 K": 0.14}, "third": {"600 K": 0.0034, "900 K": 0.075}}, "undoped_carriers_of_each_sign_per_cm3": {"600 K": 3.8e+16, "900 K": 9.7e+17}, "fermi_level_above_the_conduction_band_bottom_eV": {"300 K": [-0.06, 0.01, 0.14, 0.44], "600 K": [-0.17, -0.05, 0.11, 0.44], "900 K": [-0.28, -0.14, 0.07, 0.42]}, "conductivity_mass_in_electron_masses": {"300 K": [0.31, 0.31, 0.33, 0.38], "600 K": [0.32, 0.32, 0.33, 0.39], "900 K": [0.34, 0.34, 0.34, 0.4]}, "seebeck_mass_in_electron_masses": {"300 K": [0.51, 0.51, 0.66, 0.87], "600 K": [0.61, 0.63, 0.74, 0.89], "900 K": [0.73, 0.73, 0.8, 0.9]}, "highest_power_factor_over_relaxation_time_1e10_W_per_m_K2_s": {"300 K": 8.9, "600 K": 28, "900 K": 51}, "doping_at_that_power_factor_per_cm3": {"300 K": 3e+20, "600 K": 3e+20, "900 K": 4e+20}, "seebeck_coefficient_at_that_power_factor_microvolt_per_K": {"300 K": -62, "600 K": -103, "900 K": -128}, "with_a_coefficient_of_at_least_100_microvolt_per_K": {"highest_power_factor_over_relaxation_time_1e10_W_per_m_K2_s": {"300 K": 5.6}, "doping_at_that_power_factor_per_cm3": {"300 K": 6e+19}, "seebeck_coefficient_at_that_power_factor_microvolt_per_K": {"300 K": -101}}, "gap_of_these_bands_eV": 0.76}, "structure": {"cell": {"a": 12.601, "b": 3.793, "c": 6.462, "beta": 100.25}, "sites": [["Sn", "2a", 0, 0, 0], ["Se", "2d", 0, 0.5, 0.5], ["Se", "4i", 0.127, 0, 0.3845], ["Se", "4i", 0.372, 0, 0.1244]], "relaxed_in": "r²SCAN+rVV10", "starting_structure": "a calculated one from the Open Quantum Materials Database"}, "ground_state": {"method": "r²SCAN+rVV10", "program": "dft", "energy_above_hull_meV_per_atom": 102, "magnetic_order": "none"}, "notes_on_the_results": {"notes": ["The bands are r²SCAN's, corrected by a fit to HSE06's own levels at 50 k-points. Near the edges the fit misses a point that is left out of it by about 5 meV, on average.", "The bands have a gap of 0.76 eV, against a gap of 0.52 eV in r²SCAN with spin–orbit coupling. HSE06 was made self-consistent on a thin k-mesh, which can widen a narrow gap by about 0.05 eV.", "Within 0.3 eV of their bottom, the conduction bands have minima at a point near k = (0.01, 0.51, −0.5) (2 valleys), at the zone-boundary point k = (1, 0, −0.5) (one valley, 0.15 eV higher) and at a point near k = (0.43, 0, 0) (2 valleys, 0.16 eV higher). Here k is in the reciprocal axes of the conventional cell. Valleys with a barrier of under 15 meV between them count as one.", "The undoped crystal's own electrons and holes change the coefficient by 10 μV/K or more up to 10¹⁸ per cm³ at 900 K, and the second set's often at heavier doping and lower temperature too. Those values hang on the gap, and on giving electrons and holes the same relaxation time.", "The undoped values hang on the gap, and the coefficient above all on the assumption that electrons and holes have the same relaxation time. At 600 K they hold only for a perfect crystal, since a real one's defects can outnumber so few carriers. At 300 K the gap is too wide for the sums to give them.", "The highest power factor is sought among the dopings of 10¹⁷ to 10²¹ per cm³ that give the coefficient the carriers' own sign, and leave the Fermi level within 0.5 eV of the gap. At 300 K its coefficient is under 100 μV/K in size, so the carriers' own conduction of heat would leave a poor thermoelectric.", "The remaining notes are on the crystal's structure and ground state.", "The crystal's relaxation began in space group P-1 with 6 atoms in the primitive cell, and ended within 0.03 Å of the higher symmetry of space group C2/m.", "In r²SCAN+rVV10, a gap as narrow as this crystal's is often half the real one, or less."]}, "run_times": {"this_property": ["r²SCAN single point, 2 runs (6 atoms): 6 s (72 k-points) and 12 s (288 k-points) on 4 vCPUs (AMD EPYC).", "r²SCAN single point with band energies (6 atoms, 168 k-points, bands at 436 k-points): 13 s on 16 vCPUs (AMD EPYC).", "r²SCAN single point with band energies, 2 runs (6 atoms, 168 k-points): 10 s (bands at 82 k-points) and 12 s (bands at 15 k-points) on 4 vCPUs (AMD EPYC).", "r²SCAN+SOC single point with band energies, 9 runs (6 atoms, 128 k-points): from 13 s (bands at 136 k-points) to 87 s (bands at 137 k-points) on 16 vCPUs, summing to 3.8 min.", "Gaussian-process model of a hybrid's correction to the bands, 3 runs: 2 s each on 4 vCPUs (Intel Xeon), summing to 6 s.", "HSE06+SOC single point with band energies, 2 runs (6 atoms, 32 k-points, light settings): 60 s (bands at 18 k-points) and 67 s (bands at 14 k-points) on 16 vCPUs (AMD EPYC).", "BoltzTraP2, band interpolation and Boltzmann transport (6 atoms, 6 bands, 694 irreducible k-points): 15 s on 4 vCPUs (Intel Xeon).", "BoltzTraP2, band interpolation and search for valleys (6 atoms, 6 bands, 694 irreducible k-points): 11 s on 4 vCPUs (Intel Xeon).", "Together these used 1.7 vCPU-hours."]}}